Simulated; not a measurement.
{"formula": "Cu2GaAlSe2S2", "space_group": "C2", "property": "point defect", "of": {"defect": "Ga vacancy"}, "method": {"name": "DD-RSH-CAM supercell at one k-point, with the atoms held where r²SCAN left them after a search in PBEsol, and corrected for its size", "program": "VASP 6.6.1, with our DFT code for the band gap and the permittivities, and pydefect 0.10.1 for the correction"}, "notes": ["Charges from +1 to −3 were calculated, in a supercell of 48 atoms whose images lie 10.2 Å apart. There, at one mean-value k-point, away from Γ, VASP relaxed 31 defect structures with PBEsol, and then, with r²SCAN, the best at each charge that the defect held. A relaxation stops, often at its first step in the second functional, once it is predicted to gain under 4 meV more in the first or 8 meV in the second, and that gain is counted. One that runs out of steps may have up to 50 meV left. The size correction (after Kumagai and Oba) uses a static permittivity of 9.2 to 9.9 by axis.", "The remaining notes are on the crystal's structure and ground state.", "r²SCAN puts Cu's and Ag's filled d levels too high, so such a compound's gap is typically 0.6 to 1.1 eV too narrow, and can close."], "caution": "Some of these results are doubtful; see the notes after them.", "values": {"stable_charges": null, "transition_levels": null}, "structure": {"cell": {"a": 7.705, "b": 10.788, "c": 5.462, "beta": 135.1}, "sites": [["Cu", "2a", 0, 0, 0], ["Cu", "2b", 0, 0.2795, 0.5], ["Ga", "2a", 0, 0.5131, 0], ["Al", "2b", 0, 0.7711, 0.5], ["Se", "4c", 0.2442, 0.1417, 0.9971], ["S", "4c", 0.249, 0.8897, 0.5072]], "relaxed_in": "r²SCAN", "starting_structure": "a calculated one from the Materials Project"}, "ground_state": {"method": "r²SCAN", "program": "our DFT code", "energy_above_hull_meV_per_atom": 30, "magnetic_order": "none"}, "notes_on_the_results": {"notes": ["VASP then ran DD-RSH-CAM on five of the defect's structures and on the perfect cell, with the atoms held. Those are the states that were stable in r²SCAN or might become so, and the hybrid hasn't tested any other charge. The valence-band top is the perfect cell's highest level, moved by r²SCAN's step from its k-point to the true top, and the gap of 2.8 eV is DD-RSH-CAM's by our DFT code. DD-RSH-CAM's share of exact exchange falls from 100% at short range to 14% at long range, which is the inverse of the crystal's electronic permittivity, and is half way between at 0.4 Å. In our tests DD-RSH-CAM gives Cu₂O its measured gap, but makes those of CuCl, CuBr and CuI 0.5 to 0.8 eV too wide.", "Its levels in DD-RSH-CAM aren't settled, since at a charge of +1 a carrier has a wide orbital, which in so small a cell gains up to 0.3 eV too much by exchange with itself.", "Counting from the valence-band top, the study from r²SCAN's energies, in HSE06's gap of 2.2 eV, has (0/−1) at 0.25 eV; (−1/−2) at 0.57 eV; (−2/−3) at 1.02 eV. That puts (0/−1) 1.93 eV, (−1/−2) 1.60 eV and (−2/−3) 1.16 eV below HSE06's conduction-band bottom. Not all of that study's levels are settled.", "These further numbers aren't settled. By DD-RSH-CAM's own states, at +1, 0, −1, −2 and −3, (+1/0) lies 0.17 eV above the valence-band top, (0/−1) lies 0.43 eV above the valence-band top, (−1/−2) lies 1.26 eV below the conduction-band bottom and (−2/−3) lies 1.14 eV below the conduction-band bottom. The energy of so spread a hole depends on the cell. At its one k-point, the perfect crystal's highest filled level lies 0.14 eV below the valence-band top, and the hole gains up to 0.25 eV by exchange with itself."], "on_the_method": {"known_error": "This sort of defect wasn't checked systematically, but donors' levels deeper than 0.1 eV were 0.4 eV from measured ones on average, and anion vacancies' 0.2 eV."}}, "run_times": {"this_property": ["Our DFT code, r²SCAN DFPT permittivity and Born charges with their ground state (8 atoms, 128 k-points, further k-points of its own for the field's response): 56 s on 16 vCPUs (AMD EPYC).", "Our DFT code, RPA@r²SCAN dielectric matrix at one q-point with its ground state (8 atoms, 4 k-points, 668 empty bands, 150 eV screening cutoff): 21 s on 16 vCPUs (AMD EPYC).", "Our DFT code, DD-RSH-CAM single point (8 atoms, 112 k-points): 2.1 min on 16 vCPUs (AMD EPYC).", "Our DFT code, DD-RSH-CAM's screened stand-in single point with band energies (8 atoms, 112 k-points, bands at 3 k-points): 1.8 min on 16 vCPUs (AMD EPYC).", "Our DFT code, r²SCAN single point (8 atoms, 75 k-points): 11 s on 4 vCPUs (Intel Xeon 6975P-C).", "Our DFT code, HSE06 single point with band energies (8 atoms, 112 k-points, bands at 3 k-points): 2.0 min on 16 vCPUs (AMD EPYC).", "Our DFT code, r²SCAN single point with band energies (8 atoms, 128 k-points, bands at 4 k-points): 14 s on 4 vCPUs (AMD EPYC).", "Our DFT code, r²SCAN DFPT Γ-point phonons, permittivity and Born charges with their ground state (8 atoms, 128 k-points, further k-points of its own for the field's response): 93 s on 16 vCPUs (AMD EPYC).", "pydefect, finite-size charge corrections, 38 runs: 2 to 3 s each on 4 vCPUs (AMD EPYC), summing to 88 s.", "Its runs, timed or not, include those on the perfect crystal, and the semilocal search for the defect's structures."]}}